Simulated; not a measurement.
{"formula": "Ag5(AsO4)F2", "space_group": "Amm2", "property": "infrared spectrum", "method": {"name": "r²SCAN, from the harmonic vibrations at Γ and the Born charges", "program": "dft", "known_error": "In our tests of r²SCAN on 200 measured infrared and Raman lines of 41 crystals, half of the frequencies were within 1.6% and nine in ten within 7%, soft ones worst, but no intensity was compared with a measurement."}, "notes": ["By symmetry, the optical modes are 6A2, seen in Raman spectra alone; and 10A1 + 8B1 + 9B2, seen in both Raman and infrared spectra.", "Only a few kinds of bond are examined in naming a mode's motion, so it may also stretch others.", "The lines are at their harmonic, transverse frequencies, and a negative one is imaginary. Stability away from Γ wasn't calculated. Intensities are areas, averaged over directions and for a mole of the formula as it's written. A relative one has the largest as 100, and is null where symmetry forbids the line. Brackets give the direction of the field that is absorbed. Only the main shares of the kinetic energy are given.", "The remaining notes are on the crystal's structure and ground state.", "r²SCAN puts Cu's and Ag's filled d levels too high, so such a compound's gap is typically 0.8 to 1.5 eV too narrow, and can close."], "caution": "Some of these results are doubtful; see the notes after them.", "values": {"infrared_active_lines": 27, "strongest_line_cm-1": null}, "structure": {"cell": {"a": 6.999, "b": 8.876, "c": 5.589}, "sites": [["Ag", "2a", 0, 0, 0], ["Ag", "8f", 0.2524, 0.1676, 0.3994], ["As", "2b", 0.5, 0, 0.8868], ["O", "4c", 0.3073, 0, 0.0715], ["O", "4e", 0.5, 0.1576, 0.7152], ["F", "4d", 0, 0.1876, 0.6691]], "relaxed_in": "r²SCAN", "starting_structure": "a calculated one from the Alexandria database"}, "ground_state": {"method": "r²SCAN", "program": "dft", "energy_above_hull_meV_per_atom": 24, "magnetic_order": "none"}, "notes_on_the_results": {"notes": ["In r²SCAN the gap is only 0.09 eV, under our limit of 0.1 eV, below which the response to a field may not be converged. So the spectrum's numbers are only as calculated, and none but the number of lines counts as a value.", "The Born charges, as means over directions and each element's atoms, are 1.36 for Ag, 3.48 for As, −1.85 for O and −1.45 for F. A line's dipole needn't follow from the mean Born charges, since their principal values run from 0.87 to 1.69 for Ag, from −2.79 to −1.34 for O and from −1.75 to −1.18 for F.", "The lowest frequency is too near zero to tell whether the crystal would distort, since for such a vibration a real one under 20 cm⁻¹ can't be told from an imaginary one.", "The highest longitudinal wave lies at 813 cm⁻¹."]}, "run_times": {"this_property": ["r²SCAN DFPT Γ-point phonons, permittivity and Born charges with their ground state (12 atoms, 240 k-points, further k-points of its own for the field's response): 8.0 min on 16 vCPUs (Intel Xeon).", "r²SCAN DFPT Γ-point phonons with their ground state (12 atoms, 1,008 k-points): 6.1 min on 16 vCPUs (Intel Xeon).", "Together these used 3.7 vCPU-hours."]}}